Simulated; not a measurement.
{"formula": "Pb2CuNpO6", "space_group": "C2/m", "property": "effective masses", "method": {"name": "r²SCAN without spin–orbit coupling or phonons, as the bare bands' conductivity masses, averaged over each edge's carriers at 300 K", "program": "The DFT code and BoltzTraP2 26.3.1"}, "notes": ["A carrier's mass is the harmonic mean over directions.", "The distance to the next band is the least at one k-point, among the states within 0.1 eV of the edge.", "The moments are held in their order, which a real crystal may have lost at 300 K. Another order, even of nearly the same energy, can halve or double a heavy mass.", "Values are capped at 50 mₑ. A heavier mass is only rough, and the interpolation's noise can make it far too light.", "In reality an actinide's 5f bands are much changed by spin–orbit coupling and by correlation, which are left out, so the figures for any edge that is made of them are only a rough guide.", "The remaining notes are on the crystal's structure and ground state.", "r²SCAN binds monovalent Cu in oxides too weakly against divalent Cu and the metal, by about 0.1 eV for each Cu atom in our test against measurement. So it makes Cu₂O unstable against CuO and Cu, though the real one is stable.", "A partly filled 5f shell has several states in r²SCAN, and a calculation can end in one that is up to 0.1 eV per atom above the lowest, with another gap and another ranking of the magnetic orders.", "The ground state's moments on neptunium are the spins alone, without the orbital moments that spin–orbit coupling brings. The real moments on neptunium, and their order, may be quite different, or they may vanish.", "r²SCAN puts the filled 5f levels of neptunium too high and the empty ones too low, so the real gap may be much wider than r²SCAN's, as it was by 1.5 to 2 eV in our tests of three dioxides.", "r²SCAN can choose the wrong magnetic order, or give one to a crystal that really has none."], "caution": "Some of these results are doubtful; see the notes after them.", "structure": {"cell": {"a": 10.346, "b": 5.649, "c": 5.75, "beta": 122.03}, "sites": [["Pb", "4i", 0.2557, 0, 0.7939], ["Cu", "2a", 0, 0, 0], ["Np", "2d", 0, 0.5, 0.5], ["O", "4i", 0.2864, 0, 0.3684], ["O", "8j", 0.0526, 0.2406, 0.8153]], "relaxed_in": "r²SCAN", "starting_structure": "a calculated one from the Alexandria database"}, "values": {"electron_mass_mₑ": 4.5, "electron_masses_by_direction_mₑ": {"along c": 2.8, "along b": 3.2, "normal to the bc plane": "over 50"}, "electron_density_of_states_mass_mₑ": 6.0, "effective_density_of_conduction_states_at_300_K_per_cm3": 3.7e+20, "distance_to_the_next_conduction_band_of_its_spin_eV": 0.58, "hole_mass_mₑ": 3.1, "hole_masses_by_direction_mₑ": {"along b": 2.0, "at 2° from c": 2.8, "at 2° from the normal to the bc plane": 10}, "hole_density_of_states_mass_mₑ": 2.8, "effective_density_of_valence_states_at_300_K_per_cm3": 1.2e+20, "distance_to_the_next_valence_band_of_its_spin_eV": 0.16}, "ground_state": {"method": "r²SCAN", "program": "dft", "energy_above_hull_meV_per_atom": 52, "magnetic_order": "antiferromagnetic"}, "notes_on_the_results": {"notes": ["Electrons: 2.81 mₑ along c, 3.16 along b and 9000 normal to the bc plane, with a harmonic mean of 4.46. Their density-of-states mass, with all bands and valleys, is 5.97 mₑ. At the edge's own wavevector, the next band of its spin lies 0.75 eV higher. Among the states within 0.1 eV of the edge, that vertical distance falls to about 0.58 eV.", "The gap of these bands, 1.18 eV, is well under HSE06's, 2.88, so their edges may be other states than the real ones, or have other shapes.", "The magnetic cell is twice as large as the crystal's primitive cell. That folds the bands, so the next band can be the same one, brought from another wavevector."], "on_the_method": {"known_error": "We have no test on magnets or on bands as narrow as its electrons' and holes', whose masses depend strongly on the functional, and whose real carriers often hop as small polarons."}}, "run_times": {"this_property": ["r²SCAN single point with band energies, 5 runs (20 atoms, 150 k-points, spin-polarised): from 73 s (bands at 47 k-points) to 4.0 min (bands at 320 k-points) on 16 vCPUs (Intel Xeon), summing to 11 min.", "BoltzTraP2, band interpolation and Boltzmann transport (20 atoms, 10 bands, 354 irreducible k-points): 5 s on 4 vCPUs (AMD EPYC).", "Together these used 2.9 vCPU-hours."]}}